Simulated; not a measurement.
{"formula": "Zr4NS", "space_group": "I4_1md", "property": "optical response and colour of a metal", "method": {"name": "r²SCAN", "program": "dft", "known_error": "In our tests on 21 metals, its reflectance near 633 nm missed the measured one by 4 percentage points in the median, but by 19 to 28 in copper, TiN and AuAl₂, and in an earlier test by 38 in VN."}, "notes": ["The spectrum is that of independent particles, without local fields or spin–orbit coupling. The free electrons' damping isn't calculated, but taken as 0.1 eV. The transitions between bands are smeared by 0.1 eV, and their lifetimes, which would smooth peaks and dips, are left out.", "A reflectance is a flat surface's at normal incidence, and the colour is that of its mirror reflection in daylight. They and ε are means over polarisations. The film is free-standing and has that mean ε, and the sunlight is AM1.5G. The sphere is far smaller than the wavelength, and a value for a range is a mean over photon energy.", "The lowest plasmon is taken as the first energy at which ε₁ rises through zero with an ε₂ under 2, or under 5 if that zero is sharp. The strongest peak of energy loss can lie far higher. Over 8 eV ε₁ often grazes zero, so the plasmon can be many eV wide, and another zero could have counted. Its energy hasn't been tested against measurement."], "structure": {"cell": {"a": 7.975, "c": 7.014}, "sites": [["Zr", "8b", 0, 0.1947, 0], ["Zr", "8b", 0, 0.2112, 0.4559], ["N", "4a", 0, 0, 0.2371], ["S", "4a", 0, 0, 0.7162]], "relaxed_in": "r²SCAN", "starting_structure": "a calculated one from the Alexandria database"}, "values": {"unscreened_plasma_energy_of_free_electrons_eV": 3.41, "least_unscreened_plasma_energy_over_polarisations_eV": 2.86, "polarisation_of_plasmon_and_onset": "along c", "lowest_plasmon_eV": 17.2, "interband_onset_eV": null, "reflectance_percent": {"450 nm": 49, "550 nm": 52, "633 nm": 51, "650 nm": 51}, "permittivity_at_633_nm": {"ε1": 3.6, "ε2": 20}, "interband_ε2": {"0.5 eV": 41, "0.75 eV": 29, "1 eV": 26, "1.25 eV": 22, "1.5 eV": 20, "2 eV": 20, "3 eV": 14, "5 eV": 7.0}, "colour_CIELAB": {"L*": 77, "a*": -1, "b*": 2, "C*": 2}, "sunlight_absorbed_by_an_opaque_piece_percent": 46, "daylight_through_a_10_nm_film_percent": 24, "width_of_hyperbolic_range_eV": 0.0, "absorption_of_a_small_sphere_in_water_um2_per_um3": {"400 to 700 nm": 15, "700 to 1350 nm": 5.9}, "mean_interband_ε2_from_800_to_2500_nm": 26}, "ground_state": {"method": "r²SCAN", "program": "dft", "energy_above_hull_meV_per_atom": 91, "magnetic_order": "none"}, "notes_on_the_results": {"notes": ["The free electrons' plasma energy is 3.41 eV (2.9 across c and 4.3 along c). The plasmon is given for light polarised along c, where the crystal conducts best. That polarisation's ε₁ first rises through zero at 1.50 eV, but with an ε₂ of 19 that is too damped to count as a plasmon. The lowest zero that is sharp, or has little loss, is the plasmon at 17.20 eV.", "For light polarised along c, the ε₂ of the transitions between bands is already over 1 at 0.3 eV, the lowest energy that is looked at, so no onset is given. A clear window, in which it stays under 1 just above the plasmon, is looked for only where the plasmon lies under 5 eV.", "The absorption of a small sphere of it in water has no strong, clear peak between 0.5 and 5 eV, but rises to 58 μm² per μm³ by 5 eV. The sphere's plasmon needs ε₁ near −3.5 and a small ε₂.", "From 5.93 eV to 6.87 eV, ε₁ is negative for one polarisation and positive for another, and that is the widest of several such stretches. But to count as hyperbolic it has to be larger in size than ε₂ in both, and no such range is 0.05 eV wide. Within that stretch it comes nearest at 6.12 eV, where ε is −0.91 + 7.2i across c and 0.90 + 7.2i along c."]}, "run_times": {"this_property": ["r²SCAN single point with independent-particle optics (12 atoms, 256 k-points, 168 bands, k·p interpolation between the k-points): 2.1 min on 4 vCPUs (Intel Xeon)."]}}